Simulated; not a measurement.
{"material": "amorphous SiO₂/largely crystalline HfO₂ with an oxide layer of 75% Be and 25% Y", "family": "dipole layers between amorphous silica and largely crystalline hafnia", "design": {"dopant": "Be", "codopant": "Y", "share": 25}, "added_cations_1e14_per_cm2": {"Be": 5.44, "Y": 1.81}, "method": "Learned potentials made this structure. NEP89 quenched the two films, and PET-MAD relaxed them, and then, with every mass set to 25 u, melted the middle of the stack at 5000 K, held it at 3200 K for 4.5 ps, cooled it to 1400 K in 9 ps and then to 100 K, and relaxed it. r²SCAN at 500 eV (PAW, Γ point, dipole correction) then relaxed it for up to 12 steps, towards 0.12 eV/Å. Atoms tagged 0 stayed where the potentials put them, and those tagged 2 moved as one body. The undoped stacks' and crystalline oxides' values were calculated beforehand in the DFT code, with the same PAW files. A threshold shift is the vacuum step of a blank, which is the same stack with a layer of HfO₂, less this stack's.", "check_against_measurements": "This method missed its check: for six elements, differences between mean shifts were 0.32 V off, where 0.25 was allowed and predicting no change gives 0.44. That supports a large change's direction, and not its size. The other quantities are unchecked. No measured shift was compared for Be. Measured with Y alone, in other stacks: −0.14 V for 0.1 nm of its oxide, and −0.22 V for 0.7 nm (Zheng et al., IEEE Transactions on Electron Devices, 2022).", "limits": "There is no silicon channel, gate metal or fixed charge, and the layer was put at the interface by hand. The potentials have no explicit long-range electrostatics. PET-MAD's energies favour large dipoles more than r²SCAN's do, so it probably exaggerates differences between layers. The slab's free faces can set its gap. The melt's height is fixed by an assumed volume for each oxide, which the added thickness mostly repeats.", "note": "This is one small glass. Its step scatters from glass to glass by 0.6 to 1.2 V, depending on the layer, so only the mean of many is a prediction. A state's shares are as the DFT code divides it among the atoms, and another division would give other shares.", "zero_of_the_shifts": "The blank only adds HfO₂ to HfO₂, which should shift nothing, yet its vacuum step lies 0.26 ± 0.05 V from that of the stack with no layer, for an unknown cause. So the zero of these shifts is unsure by about that much, and those from the blank were mostly more negative than the measured ones. This layer's mean shift is negative from the blank and positive from the stack with no layer, so the calculation doesn't show which way it moves a threshold.", "threshold_shift_of_all_cells_V": {"mean": -0.084, "standard_error": 0.073, "cells": 128, "mean_from_the_stack_with_no_layer": 0.18}, "r2SCAN": {"vacuum_step_hafnia_less_silica_eV": -1.175, "slab_gap_eV": 4.063, "highest_filled_state_shares": {"O": 0.93, "Si": 0.01, "Hf": 0.01, "Be": 0.03, "Y": 0.01}, "lowest_empty_state_shares": {"O": 0.41, "Si": 0.0, "Hf": 0.58, "Be": 0.01, "Y": 0.0}, "threshold_shift_V": 0.628, "largest_force_left_eV_per_angstrom": 0.089, "dopants": {"Be": {"effective_coordination_number": 3.07, "oxygen_bond_angstrom": 1.57, "share_of_its_oxygens_on_Si": 0.4, "share_of_its_oxygens_on_Hf": 0.6}, "Y": {"effective_coordination_number": 4.82, "oxygen_bond_angstrom": 2.218, "share_of_its_oxygens_on_Si": 0.3, "share_of_its_oxygens_on_Hf": 0.8}}, "Si_O_Si_bridges": 43, "oxygens_on_one_Si": 10, "O_O_bonds": 0}, "structure_from_the_learned_potentials": {"cell_angstrom": [10.5, 10.5, 28.0], "elements": "O O Si Si O O O O O Si O O O Si Si Si O O Si O Si O O Si O Si O Si O O O O O O O Si Si O Si O Si Si Si O O O Si Si O Si O O O O Si O O Si O O O O O O Si O O O O O Si O Hf O O O O Hf Hf Hf O O O O O Hf O Hf O Hf O O O O Hf Hf O O Hf O O O Hf Hf Hf O O O O Hf O O Hf O O Hf Hf O O O O O O O O Hf O Hf O O O O Hf O O O Hf Hf O Hf O O Hf O O O O Be O Y O O Be Be Be Be O O O Be Y", "tags": "01011100010100111110101100111011011000000010000101000001101110110101001122121222111121212111222212121112122211222112112212211112111212212221121211111111111111111", "positions_angstrom": [[4.548, 9.423, 6.26], [9.529, 3.649, 9.481], [1.286, 8.733, 8.869], [2.34, 2.116, 9.204], [7.253, 2.117, 16.921], [4.142, 9.807, 11.238], [8.358, 1.677, 8.43], [8.595, 7.397, 7.723], [8.01, 4.345, 7.535], [4.246, 6.179, 10.247], [7.079, 8.586, 5.77], [2.533, 1.216, 10.497], [4.397, 6.359, 8.646], [4.321, 5.8, 7.15], [5.3, 8.769, 11.762], [1.754, 0.395, 14.128], [9.024, 8.67, 10.022], [8.746, 4.714, 12.136], [9.469, 4.81, 10.598], [0.946, 1.65, 8.412], [9.375, 7.381, 9.129], [2.76, 8.645, 8.181], [6.202, 1.205, 9.828], [4.308, 3.887, 12.093], [8.089, 6.135, 5.544], [7.242, 4.876, 6.19], [6.812, 9.015, 11.238], [6.146, 1.787, 11.331], [3.076, 0.07, 14.966], [6.336, 0.711, 5.288], [4.887, 7.348, 11.123], [2.642, 6.119, 10.494], [6.229, 2.314, 7.327], [5.377, 8.883, 13.372], [2.684, 4.032, 12.113], [0.662, 1.818, 6.801], [0.393, 9.435, 6.194], [3.767, 2.085, 8.262], [6.037, 2.273, 5.73], [2.039, 2.406, 6.225], [8.977, 3.139, 7.999], [6.831, 1.205, 8.328], [2.576, 10.259, 11.196], [0.237, 0.528, 5.895], [6.647, 10.227, 7.707], [4.456, 2.57, 5.589], [3.451, 2.866, 6.844], [8.407, 8.818, 11.509], [1.895, 8.942, 5.752], [1.958, 4.7, 10.841], [9.952, 2.892, 6.716], [6.951, 3.549, 5.218], [3.434, 4.455, 7.126], [9.718, 8.455, 5.601], [8.378, 7.651, 6.136], [4.687, 2.336, 11.734], [2.062, 3.661, 9.6], [3.227, 8.516, 6.607], [9.123, 10.034, 12.285], [0.436, 5.05, 11.215], [1.914, 10.236, 12.656], [3.613, 6.975, 6.28], [9.838, 4.274, 14.671], [4.837, 4.771, 10.8], [6.135, 9.835, 6.209], [8.81, 6.097, 9.931], [0.512, 7.299, 9.045], [8.758, 7.578, 12.532], [0.296, 9.447, 7.807], [5.799, 5.492, 6.584], [8.045, 3.342, 12.759], [1.568, 9.353, 10.309], [1.433, 0.142, 21.252], [5.268, 8.896, 20.773], [5.89, 8.565, 16.636], [0.064, 0.146, 22.725], [1.488, 5.475, 17.203], [9.27, 1.891, 22.353], [1.432, 7.142, 21.251], [9.27, 8.89, 22.355], [1.468, 6.847, 19.23], [0.308, 7.212, 14.486], [6.945, 0.137, 19.149], [8.184, 6.9, 15.082], [5.313, 7.145, 22.731], [8.558, 3.575, 16.096], [8.124, 0.141, 22.781], [2.922, 5.389, 18.697], [2.545, 1.892, 20.969], [7.429, 7.206, 17.055], [1.465, 3.89, 19.217], [9.268, 6.853, 18.306], [0.065, 7.145, 22.726], [8.124, 3.642, 22.78], [4.017, 8.89, 22.356], [6.681, 7.142, 21.257], [4.588, 5.846, 17.726], [0.017, 5.398, 20.768], [9.613, 8.875, 18.613], [7.793, 1.892, 20.969], [3.422, 7.733, 15.239], [5.28, 3.235, 15.953], [3.187, 1.681, 18.709], [1.432, 3.642, 21.252], [4.574, 9.272, 15.122], [8.124, 7.141, 22.782], [5.313, 0.144, 22.73], [7.793, 5.393, 20.968], [1.921, 0.128, 19.222], [5.292, 9.146, 18.519], [7.795, 8.891, 20.969], [5.313, 3.644, 22.731], [4.017, 5.391, 22.357], [0.838, 9.057, 17.652], [7.298, 5.135, 16.842], [4.018, 1.891, 22.358], [5.651, 4.201, 17.694], [3.454, 8.521, 18.223], [0.018, 8.896, 20.769], [5.267, 5.397, 20.774], [6.679, 7.576, 18.94], [0.064, 3.643, 22.724], [2.872, 3.643, 22.78], [4.9, 4.358, 13.474], [9.604, 0.511, 18.343], [8.004, 1.777, 18.752], [8.076, 0.254, 14.455], [6.682, 0.141, 21.258], [4.591, 0.543, 18.023], [3.962, 3.558, 18.688], [2.002, 1.829, 17.167], [2.872, 0.142, 22.78], [10.482, 5.21, 18.623], [0.017, 1.897, 20.767], [2.546, 8.892, 20.965], [8.667, 8.869, 16.875], [9.269, 5.392, 22.354], [6.681, 3.642, 21.257], [5.266, 1.897, 20.773], [0.463, 0.76, 16.816], [6.821, 3.438, 19.175], [2.872, 7.142, 22.779], [9.414, 6.078, 13.8], [2.545, 5.392, 20.967], [9.809, 2.009, 15.793], [9.179, 2.22, 13.049], [6.75, 0.897, 12.55], [5.705, 3.779, 14.549], [9.342, 3.655, 17.974], [9.187, 9.006, 14.525], [7.28, 3.596, 14.204], [1.223, 1.892, 14.077], [8.471, 0.742, 12.991], [6.644, 0.506, 14.078], [5.886, 1.767, 16.125], [10.349, 2.531, 14.28], [5.638, 0.64, 15.177], [0.602, 10.07, 15.09], [7.162, 3.062, 11.434], [2.176, 9.221, 18.614], [1.666, 7.452, 16.162]]}, "structure_after_r2SCAN": {"cell_angstrom": [10.5, 10.5, 28.0], "elements": "O O Si Si O O O O O Si O O O Si Si Si O O Si O Si O O Si O Si O Si O O O O O O O Si Si O Si O Si Si Si O O O Si Si O Si O O O O Si O O Si O O O O O O Si O O O O O Si O Hf O O O O Hf Hf Hf O O O O O Hf O Hf O Hf O O O O Hf Hf O O Hf O O O Hf Hf Hf O O O O Hf O O Hf O O Hf Hf O O O O O O O O Hf O Hf O O O O Hf O O O Hf Hf O Hf O O Hf O O O O Be O Y O O Be Be Be Be O O O Be Y", "tags": "01011100010100111110101100111011011000000010000101000001101110110101001122121222111121212111222212121112122211222112112212211112111212212221121211111111111111111", "positions_angstrom": [[4.548, 9.423, 6.26], [9.547, 3.643, 9.465], [1.286, 8.733, 8.869], [2.337, 2.123, 9.199], [7.191, 1.981, 16.739], [4.172, 9.788, 11.078], [8.358, 1.677, 8.43], [8.595, 7.397, 7.723], [8.01, 4.345, 7.535], [4.227, 6.175, 10.24], [7.079, 8.586, 5.77], [2.519, 1.222, 10.492], [4.397, 6.359, 8.646], [4.321, 5.8, 7.15], [5.302, 8.771, 11.688], [1.697, 0.338, 14.081], [9.046, 8.687, 9.976], [8.71, 4.671, 12.07], [9.454, 4.808, 10.567], [0.946, 1.65, 8.412], [9.381, 7.38, 9.116], [2.76, 8.645, 8.181], [6.138, 1.205, 9.784], [4.258, 3.886, 12.063], [8.089, 6.135, 5.544], [7.242, 4.876, 6.19], [6.802, 8.982, 11.132], [6.09, 1.794, 11.275], [2.844, -0.079, 15.15], [6.336, 0.711, 5.288], [4.872, 7.308, 11.162], [2.622, 6.128, 10.479], [6.229, 2.314, 7.327], [5.375, 9.007, 13.29], [2.637, 4.029, 12.089], [0.662, 1.818, 6.801], [0.393, 9.435, 6.194], [3.767, 2.085, 8.262], [6.037, 2.273, 5.73], [2.039, 2.406, 6.225], [8.977, 3.139, 7.999], [6.831, 1.205, 8.328], [2.616, 10.252, 11.145], [0.237, 0.528, 5.895], [6.647, 10.227, 7.707], [4.456, 2.57, 5.589], [3.451, 2.866, 6.844], [8.389, 8.811, 11.444], [1.895, 8.942, 5.752], [1.931, 4.712, 10.817], [9.952, 2.892, 6.716], [6.951, 3.549, 5.218], [3.434, 4.455, 7.126], [9.718, 8.455, 5.601], [8.378, 7.651, 6.136], [4.642, 2.335, 11.717], [2.04, 3.668, 9.582], [3.227, 8.516, 6.607], [9.079, 10.026, 12.235], [0.411, 5.074, 11.197], [2.095, 10.183, 12.66], [3.613, 6.975, 6.28], [9.741, 4.251, 14.579], [4.788, 4.743, 10.757], [6.135, 9.835, 6.209], [8.801, 6.095, 9.903], [0.512, 7.299, 9.045], [8.71, 7.552, 12.437], [0.296, 9.447, 7.807], [5.799, 5.492, 6.584], [8.0, 3.301, 12.68], [1.56, 9.353, 10.31], [1.324, 0.107, 21.045], [5.159, 8.861, 20.566], [5.847, 8.55, 16.473], [-0.044, 0.111, 22.518], [1.371, 5.442, 17.015], [9.161, 1.857, 22.145], [1.324, 7.107, 21.044], [9.161, 8.855, 22.148], [1.363, 6.847, 19.021], [0.259, 7.185, 14.392], [6.845, 0.087, 18.955], [8.113, 6.861, 14.964], [5.204, 7.11, 22.524], [8.46, 3.479, 15.942], [8.016, 0.107, 22.573], [2.792, 5.336, 18.514], [2.436, 1.857, 20.761], [7.371, 7.144, 16.916], [1.343, 3.861, 19.021], [9.156, 6.808, 18.145], [-0.043, 7.11, 22.518], [8.016, 3.608, 22.572], [3.908, 8.856, 22.149], [6.573, 7.107, 21.05], [4.417, 5.82, 17.508], [-0.091, 5.363, 20.56], [9.617, 8.822, 18.418], [7.684, 1.857, 20.762], [3.449, 7.627, 14.927], [5.198, 3.186, 15.862], [3.131, 1.669, 18.529], [1.324, 3.607, 21.044], [4.48, 9.243, 15.048], [8.015, 7.106, 22.574], [5.204, 0.109, 22.522], [7.685, 5.358, 20.761], [1.838, 0.098, 18.981], [5.253, 9.138, 18.335], [7.687, 8.856, 20.762], [5.205, 3.609, 22.524], [3.908, 5.357, 22.15], [0.799, 9.019, 17.397], [7.21, 5.078, 16.7], [3.909, 1.856, 22.151], [5.539, 4.206, 17.548], [3.402, 8.556, 17.907], [-0.09, 8.862, 20.561], [5.158, 5.362, 20.566], [6.538, 7.502, 18.773], [-0.044, 3.608, 22.516], [2.764, 3.608, 22.572], [4.847, 4.385, 13.431], [9.553, 0.438, 18.173], [7.941, 1.723, 18.563], [7.924, 0.19, 14.376], [6.573, 0.106, 21.05], [4.546, 0.568, 17.786], [3.875, 3.547, 18.571], [1.93, 1.91, 17.029], [2.764, 0.107, 22.572], [10.366, 5.163, 18.412], [-0.091, 1.862, 20.559], [2.437, 8.858, 20.758], [8.582, 8.82, 16.746], [9.16, 5.357, 22.146], [6.572, 3.608, 21.05], [5.158, 1.862, 20.566], [0.472, 0.722, 16.697], [6.721, 3.38, 18.976], [2.763, 7.107, 22.571], [9.368, 6.059, 13.707], [2.436, 5.358, 20.76], [9.78, 1.963, 15.686], [9.12, 2.172, 12.984], [6.708, 0.874, 12.445], [5.641, 3.732, 14.471], [9.231, 3.585, 17.832], [9.085, 8.97, 14.449], [7.196, 3.533, 14.1], [1.211, 1.848, 13.955], [8.37, 0.704, 12.941], [6.493, 0.389, 13.937], [5.751, 1.685, 16.038], [10.313, 2.439, 14.194], [5.449, 0.656, 14.983], [0.43, 10.087, 14.903], [7.117, 3.055, 11.352], [2.122, 9.22, 18.33], [1.732, 7.388, 15.95]]}, "run_times": ["melt and quench of 2 cells with the learned potential PET-MAD, 64 runs (161 atoms): 2,073 to 7,025 s each on 4 vCPUs (AMD EPYC, Intel Xeon).", "r²SCAN relaxation, 128 runs (161 atoms): 112 to 794 s each on 16 vCPUs (AMD EPYC, Intel Xeon).", "HSE06 single point, 4 runs (161 atoms): 350 to 705 s each on 16 vCPUs (AMD EPYC, Intel Xeon)."]}